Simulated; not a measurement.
{"formula": "LiCuHfSe3", "space_group": "P2_1/m", "property": "band gap", "method": {"name": "HSE06, without phonons or spin–orbit coupling, but for the values that name the coupling", "program": "dft", "known_error": "In our tests on nine compounds of Cu with an early transition metal, HSE06 was usually too wide, by 0.3 eV on average, and in two such oxides of Ag it was within 0.25."}, "notes": ["The change that spin–orbit coupling makes to the gap is from HSE06 made self-consistent with it.", "Coordinates of k are in the reciprocal axes of the conventional cell."], "structure": {"cell": {"a": 7.508, "b": 3.769, "c": 9.091, "beta": 104.44}, "sites": [["Li", "2e", 0.2417, 0.25, 0.296], ["Cu", "2e", 0.0831, 0.25, 0.5897], ["Hf", "2e", 0.687, 0.25, 0.1755], ["Se", "2e", 0.0765, 0.25, 0.8513], ["Se", "2e", 0.5795, 0.25, 0.8563], ["Se", "2e", 0.7365, 0.25, 0.4712]], "relaxed_in": "r²SCAN", "starting_structure": "a calculated one from the Alexandria database"}, "values": {"band_gap_eV": 1.01, "gap_type": "indirect", "valence_top_at": "Γ", "conduction_bottom_at": "zone-boundary point k = (0, 0, 0.5)", "least_direct_gap_eV": 1.06, "least_direct_gap_at": "Γ", "band_gap_with_spin_orbit_eV": 0.99, "least_direct_gap_with_spin_orbit_eV": 1.04}, "ground_state": {"method": "r²SCAN", "program": "dft", "energy_above_hull_meV_per_atom": 7, "band_gap_eV": 0.47, "band_gap_with_spin_orbit_eV": 0.47, "magnetic_order": "none"}, "run_times": {"this_property": ["HSE06 single point with band energies, 2 runs (12 atoms): 12 s (18 k-points, bands at 1 k-point) and 63 s (70 k-points, bands at 3 k-points) on 16 vCPUs (Intel Xeon).", "HSE06+SOC single point with band energies (12 atoms, 18 k-points, bands at 1 k-point): 1.9 min on 32 vCPUs (Intel Xeon).", "Together these used 80 vCPU-minutes."]}}